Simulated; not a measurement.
{"formula": "U2Mn12P7", "space_group": "P-6", "property": "Bader charges", "method": {"name": "r²SCAN, with Bader's analysis of the density", "program": "our DFT code", "known_error": "In our tests on over 100 crystals, our DFT code's and VASP's mean charges of an element differed by 0.01 e in the median, and by about 0.3 e at most, in perchlorates, where our DFT code's match a calculation with all the electrons."}, "notes": ["Sites are numbered by element in the order of the structure's list, and are given only where an element's atoms differ by 0.05 e or more.", "A Bader charge is not an oxidation state: in a salt it's usually smaller, and in an alloy it also counts how the atoms share the space.", "Our own script averages the atoms' charges, and gives any maximum of the density on a bond between two like atoms of a non-metal or metalloid to those atoms.", "Electrons between the atoms, as in an electride, count as an atom's unless the density has a maximum there.", "The values leave out spin–orbit coupling.", "The remaining notes are on the crystal's structure and ground state.", "A partly filled 5f shell has several states in r²SCAN, and a calculation can end in one that is up to 0.1 eV per atom above the lowest, with another gap and another ranking of the magnetic orders. In our tests, r²SCAN's volumes for metals with moments on uranium ran from 4% too small to 7% too large.", "DFT can miss strong correlation in the 5f bands of uranium, so the real states at the Fermi level may be quite different.", "r²SCAN can give a metal moments that are too large, or that the real one lacks, and can choose the wrong order.", "r²SCAN's large moments on Mn made several metals' volumes over 5% too large in our tests."], "caution": "The crystal's structure or ground state is in some doubt; see the notes after the results.", "values": {"mean_charges_e": {"U": 1.43, "Mn": 0.57, "P": -1.39}, "charges_of_unlike_sites_e": {"Mn1": 0.51, "Mn2": 0.51, "Mn3": 0.45, "Mn4": 0.82, "P1": -1.28, "P2": -1.4, "P3": -1.42}, "mean_basin_volumes_Å3": {"U": 19.3, "Mn": 11.2, "P": 17.3}}, "structure": {"cell": {"a": 9.729, "c": 3.591}, "sites": [["U", "1a", 0, 0, 0], ["U", "1d", "1/3", "2/3", 0.5], ["Mn", "3j", 0.0985, 0.389, 0], ["Mn", "3j", 0.3935, 0.2157, 0], ["Mn", "3k", 0.0494, 0.7691, 0.5], ["Mn", "3k", 0.5375, 0.1033, 0.5], ["P", "1e", "2/3", "1/3", 0], ["P", "3j", 0.0823, 0.626, 0], ["P", "3k", 0.2526, 0.0426, 0.5]], "relaxed_in": "r²SCAN", "starting_structure": "a calculated one from the Materials Project"}, "ground_state": {"method": "r²SCAN", "program": "our DFT code", "energy_above_hull_meV_per_atom": 0, "magnetic_order": "ferrimagnetic"}, "notes_on_the_results": {"notes": ["The remaining notes are on the crystal's structure and ground state.", "The ground state's moments on uranium are the spins alone, without the orbital moments that spin–orbit coupling brings. The real moments on uranium, and their order, may be quite different, and in many such metals they vanish."]}, "run_times": {"this_property": ["Our DFT code, r²SCAN single point with Bader charges (21 atoms, 350 k-points, spin-polarised): 2.2 min on 16 vCPUs (AMD EPYC)."]}}